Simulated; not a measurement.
{"formula": "Ni2IrInB", "space_group": "P4/mmm", "property": "plasma frequency and Fermi velocity", "method": {"name": "r²SCAN", "program": "The DFT code and BoltzTraP2 26.3.1", "known_error": "In our tests on 28 metals, its plasma frequencies missed the measured ones by 13% in the median and were mostly too high, most of all in the magnets Fe and FeSn, at 1.7 and 2.6 times the measured."}, "notes": ["BoltzTraP2 interpolated the bands from 516 irreducible k-points. The sums over the Fermi surface are at 300 K, without spin–orbit coupling. The plasma frequency is Drude's, unscreened. All electrons are taken to have one mean free path λ, which isn't calculated. Correlations that make electrons heavier are left out.", "These are the figures of the magnetic order that is given, and can change much with that order."], "caution": "The crystal's structure or ground state is in some doubt; see the notes after the results.", "values": {"plasma_frequency_eV": 4.06, "rms_fermi_velocity_1e5_m_per_s": 4.35, "resistivity_times_mean_free_path_1e-16_ohm_m2": 14.1, "lowest_plasma_frequency_eV": 3.86, "highest_plasma_frequency_eV": 4.16, "resistivity_times_mean_free_path_along_best_axis_1e-16_ohm_m2": 13.3, "resistivity_times_mean_free_path_along_worst_axis_1e-16_ohm_m2": 15.9}, "structure": {"cell": {"a": 3.95, "c": 4.05}, "sites": [["Ni", "2e", 0, 0.5, 0.5], ["Ir", "1a", 0, 0, 0], ["In", "1c", 0.5, 0.5, 0], ["B", "1b", 0, 0, 0.5]], "relaxed_in": "r²SCAN", "starting_structure": "a calculated one from the Alexandria database"}, "ground_state": {"method": "r²SCAN", "program": "dft", "energy_above_hull_meV_per_atom": 64, "magnetic_order": "antiferromagnetic", "kind_of_order_is_decided_in_this_method": false}, "notes_on_the_results": {"notes": ["The plasma frequency is 4.16 eV in the ab plane and 3.86 along c, with a root mean square of 4.06. On their own k-mesh, these sums have 0.42 states per eV and atom at the Fermi level.", "The resistivity times λ is 13.3 × 10⁻¹⁶ Ω m² in the ab plane and 15.9 along c, with a harmonic mean of 14.1.", "The remaining notes are on the crystal's structure and ground state.", "The magnetic order is undecided, since the lowest states are too close to rank with confidence. Only some starts reach its moments, and DFT often gives such a metal moments that the real one lacks, so this one's may not be real."]}, "run_times": {"this_property": ["r²SCAN single point with band energies, 3 runs (5 atoms, 1,296 k-points, spin-polarised): from 10 s (bands at 200 k-points) to 15 s (bands at 320 k-points) on 16 vCPUs (AMD EPYC), summing to 38 s.", "BoltzTraP2, band interpolation and Boltzmann transport, 2 runs (5 atoms, 6 bands): 6 s (200 irreducible k-points) and 7 s (516 irreducible k-points) on 4 vCPUs (Intel Xeon).", "Together these used 11 vCPU-minutes."]}}